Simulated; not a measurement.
{"formula": "TiV5Mn6", "space_group": "Cmmm", "property": "electric field gradients and quadrupole couplings", "method": {"name": "r²SCAN", "program": "dft", "known_error": "In our tests on 74 crystals, none a known magnet or with a U, 83 quadrupole couplings lay typically 10% from the measured ones, but small ones can be far off, and in four salts with nearly degenerate d orbitals Fe's Mössbauer splittings were mostly 1.6 to 3 times too large."}, "notes": ["The gradients are for atoms at rest. Vzz is the tensor's principal value of largest size. A coupling is the size of eQVzz/h, for the isotope's tabulated quadrupole moment Q (Stone, IAEA, INDC(NDS)-0833, 2021). A site's number counts its element's sites in the structure's order.", "The gradients are those of the magnetic state, whose order, uneven filling of the orbitals or slight distortion can give a site a gradient or an asymmetry that the structure's symmetry forbids. Where it makes a site's atoms differ, the largest is given. An NQR line leaves out the hyperfine field of that order, which would split it.", "The remaining notes are on the crystal's structure and ground state.", "r²SCAN can give a metal moments that are too large, or that the real one lacks, and can choose the wrong order.", "r²SCAN's large moments on V made several metals' volumes over 5% too large in our tests."], "caution": "Some of these results are doubtful; see the notes after them.", "structure": {"cell": {"a": 4.205, "b": 12.626, "c": 5.969}, "sites": [["Ti", "2a", 0, 0, 0], ["V", "2d", 0, 0, 0.5], ["V", "4i", 0, 0.3343, 0], ["V", "4j", 0, 0.3333, 0.5], ["Mn", "4l", 0, 0.5, 0.2544], ["Mn", "8n", 0, 0.1687, 0.2533]], "relaxed_in": "r²SCAN", "starting_structure": "a calculated one from the Alexandria database"}, "values": {"sites": {"Ti": {"Vzz_1e21_V_per_m2": null}, "V1": {"Vzz_1e21_V_per_m2": -0.68, "asymmetry": 0.23, "Vzz_axis": "along c", "isotope": "51V", "quadrupole_coupling_size_MHz": 0.86, "highest_NQR_line_MHz": 0.183}, "V2": {"Vzz_1e21_V_per_m2": 0.23, "asymmetry": 0.23, "Vzz_axis": "along c", "isotope": "51V", "quadrupole_coupling_size_MHz": 0.287, "highest_NQR_line_MHz": 0.061}, "V3": {"Vzz_1e21_V_per_m2": 0.04}, "Mn1": {"Vzz_1e21_V_per_m2": 0.17, "asymmetry": 0.49, "isotope": "55Mn", "quadrupole_coupling_size_MHz": 1.34, "highest_NQR_line_MHz": 0.384}, "Mn2": {"Vzz_1e21_V_per_m2": 0.15, "asymmetry": 0.05, "isotope": "55Mn", "quadrupole_coupling_size_MHz": 1.22, "highest_NQR_line_MHz": 0.364}}}, "ground_state": {"method": "r²SCAN", "program": "dft", "energy_above_hull_meV_per_atom": 9, "magnetic_order": "ferrimagnetic"}, "notes_on_the_results": {"notes": ["In 10²¹ V/m², Vzz comes out as +0.14 (asymmetry 0.98) at Ti. That isn't given as a value, since it changes much with the k-points.", "At V2, a coarser mesh of k-points changes the gradient by 13%.", "At V3, a coarser mesh of k-points changes the gradient by 71%.", "By Löwdin's projections, V1's d orbitals hold 3.92 electrons, and dxy + dx²−y² − (dxz + dyz)/2 − dz² is −0.01, with z along the axis of Vzz; V2's d orbitals hold 3.92 electrons, and dxy + dx²−y² − (dxz + dyz)/2 − dz² is 0.00, with z along the axis of Vzz; V3's d orbitals hold 3.94 electrons, and dxy + dx²−y² − (dxz + dyz)/2 − dz² is 0.00, with z along the axis of Vzz. These counts move charge from anions to cations, so they compare only between sites with like neighbours, and to about 0.03 electron. A positive imbalance makes Vzz more positive, but uneven p orbitals, which aren't counted, often outweigh it.", "At Mn1 and Mn2, a coarser mesh of k-points may change the gradient by up to a quarter, or by 0.04 × 10²¹ V/m² where it is small.", "At V3 the asymmetry comes out as 0.41, with Vzz along c, and 51V's coupling and highest NQR line as 0.047 and 0.01 MHz. Only Vzz is given as a value, and it shows only that the gradient is near zero, since in a metal so small a one may be mostly the k-mesh's noise.", "Where the asymmetry is near 1, Vzz's sign and axis say little."]}, "run_times": {"this_property": ["r²SCAN single point with electric field gradients, 2 runs (12 atoms, spin-polarised): 35 s (540 k-points) and 77 s (1,200 k-points) on 16 vCPUs (AMD EPYC).", "r²SCAN single point (12 atoms, 540 k-points, spin-polarised): 51 s on 16 vCPUs (AMD EPYC).", "Together these used 43 vCPU-minutes."]}}